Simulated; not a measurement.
{"formula": "SrAg6Ge2", "space_group": "P4/mmm", "property": "orbital make-up of the electronic states", "method": {"name": "r²SCAN, with Löwdin's projections of the states", "program": "our DFT code", "known_error": "In our tests on 61 crystals, our DFT code and VASP agreed within 0.05 eV on a centre and 1 point on a share nine times in ten, but another choice of orbitals often changes a share by 10 to 60% of itself, and typically moves a centre by 0.1 eV, or by 0.3 for an early metal's d and 0.7 for a metal's p."}, "notes": ["Our DFT code projects the states on free atoms' orbitals, made orthogonal by Löwdin's method, and our own script averages over energy, so counts and shares are approximate.", "A shell's centre is the mean energy of the middle 80% of its filled states, over all its element's atoms, and its marks are the means around their 10% and 90% points. Its count includes its share of the bonds, so a formally empty shell has one too.", "Energies are from the Fermi level, and states are counted down to −12 eV, or −17 for Ge 4s and Ge 4p. A shell may have gaps between its marks, so its centre is a mean and needn't be a level. Weight in a distant band can pull a mark far out, and the centre too.", "Densities of states are of both spins, and are converged to about 5%, except beside narrow peaks and in dips. Those at the Fermi level are averaged over about 0.1 eV, so beside a steep edge they take in its tail.", "The empty d shell of Sr is projected on for the shares, and not for the counts.", "The d shell of Sr is wide enough to take in part of the neighbours' states, so its weight at the Fermi level can be too high."], "caution": "Some of these results are doubtful; see the notes after them.", "values": {"filled_shells": {"Ag 4d": {"electrons_per_atom": 9.8, "centre_eV": -4.88, "lower_mark_eV": -6.0, "upper_mark_eV": -3.6}, "Ge 4s": {"electrons_per_atom": 1.6, "centre_eV": -8.72, "lower_mark_eV": -10.5, "upper_mark_eV": -2.8}, "Ge 4p": {"electrons_per_atom": 3.4, "centre_eV": -2.81, "lower_mark_eV": -6.4, "upper_mark_eV": -0.6}}, "states_at_the_fermi_level_per_eV_per_atom": 0.29, "mean_states_per_eV_per_atom_in_ranges_from_the_fermi_level": {"−1.5 to 0 eV": 0.35, "−0.3 to 0 eV": 0.27, "0 to 0.3 eV": 0.29, "0 to 1.5 eV": 0.27}, "shares_at_the_fermi_level_percent": {"Ge 4p": 30, "Sr 4d": 12, "Ag 4d": 12, "Ge 4s": 5, "the rest": 41}, "states_at_the_fermi_level_per_eV_per_atom_of_its_element": {"Sr 4d": 0.31, "Ag 4d": 0.05, "Ge 4s": 0.069, "Ge 4p": 0.39}}, "structure": {"cell": {"a": 4.468, "c": 8.897}, "sites": [["Sr", "1a", 0, 0, 0], ["Ag", "1b", 0, 0, 0.5], ["Ag", "1d", 0.5, 0.5, 0.5], ["Ag", "4i", 0, 0.5, 0.2989], ["Ge", "2h", 0.5, 0.5, 0.14]], "relaxed_in": "r²SCAN", "starting_structure": "a calculated one from the Alexandria database"}, "ground_state": {"method": "r²SCAN", "program": "our DFT code", "energy_above_hull_meV_per_atom": 29, "magnetic_order": "none"}, "notes_on_the_results": {"notes": ["Within 1.5 eV of the Fermi level the density of states, per eV and atom and averaged over about 0.1 eV, is highest (0.44) at −1.20 eV. Within 1.5 eV of the Fermi level it is lowest (0.24) at +0.60 eV.", "The rest of the states lies in shells that aren't named, such as most elements' outer s, or in no orbital, as between the atoms. At the Fermi level it is so large that the named shells are a poor description. Most metals' empty p shells aren't projected on, so their neighbours' counts and shares take in part of that weight."]}, "run_times": {"this_property": ["Our DFT code, r²SCAN single point with density of states, 2 runs (9 atoms, 256 k-points, 1,800-point k-mesh for the density of states): 18 to 21 s each on 16 vCPUs (AMD EPYC).", "Of these, the runs added for the analysis of the shells (methods run: r²SCAN) used 4.8 vCPU-minutes.", "Of these, the runs added for the analysis of the Fermi level (methods run: r²SCAN) used 5.6 vCPU-minutes.", "A calculation may also rest on runs that weren't added for it."]}}